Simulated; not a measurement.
{"formula": "AuScSe2", "space_group": "R-3m", "property": "relaxed structure and formation energy", "method": {"name": "r²SCAN+rVV10", "program": "our DFT code"}, "notes": ["A learned potential took the relaxation's first steps, and DFT finished it. No distortion of lower symmetry was looked for, except any that an order of spins or orbitals brings, so the crystal may be unstable against one.", "The values with spin–orbit coupling rest on a further run, with no atom moved. All the others leave it out. In our tests on six compounds, our DFT code and VASP differed by 0.01 eV per atom on average in the coupling's effect on the formation energy.", "The hull is built from a list of measured and predicted phases of these elements, in the same method. Most of those were relaxed by a learned potential and then loosely by DFT, which in a few left the potential's cell as it was.", "In our tests the cohesive energies of 22 transition metals missed by 0.4 eV per atom on average, and a compound carries its elements' errors in proportion.", "The formation energy is relative to fcc Au, hcp Sc (ferromagnetic in r²SCAN+rVV10, unlike the real metal; the moments lower that metal by about 40 meV per Sc atom) and trigonal Se.", "With spin–orbit coupling a gap in r²SCAN+rVV10 is usually too narrow, so it needn't be nearer the real one than the gap without."], "caution": "Some of these results are doubtful; see the notes after them.", "values": {"formation_energy_eV_per_atom": -1.151, "energy_above_hull_meV_per_atom": 106, "cohesive_energy_eV_per_atom": 4.51, "band_gap_eV": 0.85, "gap_is_direct": false, "least_direct_gap_eV": 1.56, "density_g_per_cm3": 6.49, "volume_Å3_per_atom": 25.59, "magnetic_order": "none", "formation_energy_with_spin_orbit_eV_per_atom": -1.134, "band_gap_with_spin_orbit_eV": 0.65, "least_direct_gap_with_spin_orbit_eV": 1.43, "dimensions_of_bonding": 3, "is_polar": false, "nearest_neighbours_Å": {"Au–Se": 2.4, "Sc–Se": 2.69}, "neighbours": {"Au": "2 Se at 2.40 Å (180° apart)", "Sc": "6 Se at 2.69 Å [ScSe₆ octahedron, angles 86 to 94°]", "Se": "1 Au at 2.40 Å and 3 Sc at 2.69 Å"}, "shortest_distances_of_other_pairs_Å": {"Au–Au": 3.92, "Sc–Sc": 3.92}, "lowest_mixture_of_other_formulas": [{"formula": "Sc2Se3", "space_group": "Fddd", "share_of_atoms": 0.625, "formation_energy_eV_per_atom": -1.976, "structure_is_from": "the Materials Project"}, {"formula": "AuSe", "space_group": "C2/m", "share_of_atoms": 0.25, "formation_energy_eV_per_atom": -0.088, "structure_is_from": "the Materials Project"}, {"formula": "Au", "share_of_atoms": 0.125}], "energy_above_that_mixture_meV_per_atom": 106}, "structure": {"cell": {"a": 3.918, "c": 23.101}, "sites": [["Au", "3a", 0, 0, 0], ["Sc", "3b", 0, 0, 0.5], ["Se", "6c", 0, 0, 0.1038]], "relaxed_in": "r²SCAN+rVV10", "before_relaxation": {"source": "a calculated one from the Alexandria database", "space_group": "R-3m", "cell": {"a": 3.997, "c": 23.222}, "sites": [["Au", "3a", 0, 0, 0], ["Sc", "3b", 0, 0, 0.5], ["Se", "6c", 0, 0, 0.1047]]}}, "notes_on_the_results": {"notes": ["Through its 6 Se, Sc shares edges with 6 Sc. That count leaves out Au.", "Another structure of this formula, one built by analogy with a form of CuScSe₂, in space group C2/m, lies 33 meV per atom above the crystal.", "No moments survive from a start with parallel spins.", "The band gap is indirect, from the zone-boundary point k = (0, 0, 1.5) to Γ. The least direct gap lies at Γ. Here k is in the reciprocal axes of the conventional cell.", "At its size, the gap in r²SCAN+rVV10 is typically 20 to 40% too narrow, by our tests, and can be under half the real one."], "on_the_method": {"known_error": "On compounds with a large volume per atom in our tests, it missed measured formation enthalpies by 0.06 eV per atom and volumes by 1.7% on average. Its competing phases and elements may have used any of our builds. Put on one zero, their energies agreed within 0.13 meV per atom in nine of ten, but about one magnetic run in fifty ended in another state."}}, "run_times": {"relaxation_and_ground_state": ["The learned potential PET-MAD, first guess at the structure, which DFT may not use (4 atoms): 11 s on 4 vCPUs (AMD EPYC).", "Our DFT code, r²SCAN+rVV10 single point, 3 runs (4 atoms): from 6 s (196 k-points) to 7 s (400 k-points) on 4 vCPUs (AMD EPYC), summing to 20 s.", "Our DFT code, r²SCAN+rVV10 relaxation (4 atoms, 100 k-points, 5 steps): 8 s on 4 vCPUs (AMD EPYC).", "Our DFT code, r²SCAN+rVV10 single point with band energies, 2 runs (4 atoms, 256 k-points): 8 s (bands at 25 k-points) and 9 s (bands at 150 k-points) on 4 vCPUs (AMD EPYC).", "Our DFT code, r²SCAN+rVV10+SOC single point with band energies (4 atoms, 196 k-points, bands at 9 k-points): 11 s on 4 vCPUs (AMD EPYC).", "Our DFT code, r²SCAN+rVV10+SOC single point with band energies (4 atoms, 196 k-points, with a search for the band edges over many further k-points): 6 s on 16 vCPUs (AMD EPYC).", "Together these used 6.1 vCPU-minutes."]}}